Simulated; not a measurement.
{"material": "amorphous Ba₀.₇Al₀.₃O₁.₁₅ on 4H-SiC", "family": "amorphous insulators on GaN and silicon carbide", "design": {"channel": "4H-SiC", "host": "Ba", "guest": "Al", "share": 0.3, "nitrogen": 0}, "what": "one cell of amorphous Ba₀.₇Al₀.₃O₁.₁₅", "formula": "Al14Ba32O53", "method": "Quenched from the melt with the learned potential PET-MAD, which also gave the vibrations, and relaxed with its cell in r²SCAN (our DFT code). The gap with vibrations is from one snapshot, so its difference from the gap at rest is noisy. A gap is at Γ. It passes over one filled level for every 20 anions, and up to as many empty ones that are spread over fewer than ten atoms. Our DFT code is version 0.2.0, and VASP is version 6.6.1, in our patched build r10. PET-MAD gives forces in two ways, as the gradient of its energy and by a quicker direct prediction, which needn't agree with it. This cell was quenched with the gradient, and the glasses in the method's own check against measurements with the direct forces. The optical permittivity is from r²SCAN in VASP.", "check_against_measurements": {"summary": "Barriers for holes were compared with 18 photoemission values from three groups, mostly of simple oxides on GaN. A change of insulator within one group's values was 0.63 eV off, against 1.03 eV for predicting no change, but among the metal oxides alone it was hardly better than predicting no change. Barriers for electrons failed the same check (1.6 eV off, no better than no change), and oxynitrides, the interface's own dipole and the other properties are unchecked.", "properties": {"barrier for holes": {"bar": "missed, with an error in a change of 0.63 eV, where 0.5 was allowed and predicting no change gives 1.03", "least_change_taken_as_resolved": "0.65 eV"}}, "failed": {"barrier for electrons": "an error in a change of 1.63 eV, against a bar of 0.50 and 1.60 for predicting no change"}}, "known_limit": "Against 12 measured cases on GaN and SiC, ten of this method's conduction edges were within about 0.8 eV, as often high as low. MgO's was about 3 eV too low, and that of an oxide of Al and Ti 1.5 eV too high. So a change in the barrier for electrons between insulators was no better than predicting none.", "caveats": ["By our own rule, a cell is partly crystallised if its cations' strongest Bragg peak is over half a perfect crystal's. Glassy ones have 0.15 to 0.4 of it, and some lie between.", "The hybrid's gaps of these glasses can miss those of real films by about 2 eV either way. Silica's is 9.9 eV against a measured 8.9 (Afanas'ev and Stesmans, 2000), and MgO's barriers on GaN are 2.3 eV for holes and 0.1 for electrons, against a measured 1.2 and 2.8 (Supardan and colleagues, 2019)."], "quench_ps": 13.8, "partly_crystallised": false, "density_g_cm3": 4.688, "optical_permittivity_zz": 3.199, "gap_ev": {"r2scan": 3.077, "hse06": 3.993, "dielectric_dependent_pbe0": 5.236, "dielectric_dependent_pbe0_with_vibrations": 5.252}, "cations": {"Al": {"anions_around": 4.0, "median_bond_angstrom": 1.772}, "Ba": {"anions_around": 5.375, "median_bond_angstrom": 2.679}}, "largest_force_left_ev_angstrom": 0.045, "structure_from_learned_potential": {"lattice_angstrom": [[12.604, 0.0, 0.0], [0.0, 12.604, 0.0], [0.0, 0.0, 12.604]], "sites_fractional": [["Al", 0.8418, 0.6651, 0.383], ["Al", 0.4036, 0.729, 0.8035], ["Al", 0.2156, 0.7144, 0.1191], ["Ba", 0.9807, 0.8308, 0.1065], ["Ba", 0.9752, 0.1599, 0.6064], ["O", 0.9321, 0.1857, 0.0909], ["O", 0.1738, 0.567, 0.8296], ["Al", 0.28, 0.5485, 0.918], ["O", 0.7768, 0.3666, 0.0805], ["O", 0.2695, 0.4136, 0.9555], ["O", 0.4887, 0.7064, 0.3454], ["O", 0.9231, 0.7419, 0.2961], ["O", 0.5108, 0.8124, 0.8507], ["Al", 0.9081, 0.0762, 0.1699], ["Ba", 0.7134, 0.2207, 0.9079], ["O", 0.0268, 0.9293, 0.7956], ["O", 0.6971, 0.7886, 0.725], ["O", 0.9155, 0.3387, 0.4755], ["Ba", 0.0958, 0.376, 0.8102], ["O", 0.2922, 0.8097, 0.7968], ["Ba", 0.0129, 0.2617, 0.3132], ["O", 0.2909, 0.4011, 0.5372], ["Al", 0.9876, 0.4565, 0.5016], ["O", 0.1027, 0.4604, 0.4168], ["Ba", 0.7513, 0.3617, 0.6271], ["O", 0.2799, 0.6174, 0.0417], ["Ba", 0.9545, 0.1014, 0.8835], ["Ba", 0.8479, 0.511, 0.8867], ["O", 0.7795, 0.7511, 0.4731], ["O", 0.7257, 0.0098, 0.4402], ["Ba", 0.7605, 0.9615, 0.6378], ["O", 0.3638, 0.09, 0.0937], ["O", 0.3028, 0.4318, 0.305], ["Ba", 0.3799, 0.2486, 0.9515], ["O", 0.6178, 0.0695, 0.0152], ["Ba", 0.5137, 0.0128, 0.4392], ["Ba", 0.4379, 0.5572, 0.2093], ["Ba", 0.4714, 0.3345, 0.4397], ["O", 0.8292, 0.9868, 0.0951], ["O", 0.7428, 0.533, 0.7289], ["Ba", 0.5273, 0.1282, 0.707], ["O", 0.3607, 0.9034, 0.3657], ["O", 0.9176, 0.5719, 0.4545], ["Ba", 0.3148, 0.8587, 0.5885], ["Ba", 0.1129, 0.6595, 0.362], ["Al", 0.3597, 0.7639, 0.3541], ["Ba", 0.2161, 0.5765, 0.6232], ["O", 0.8968, 0.6905, 0.9715], ["Ba", 0.7383, 0.3997, 0.3332], ["O", 0.6676, 0.5425, 0.9999], ["O", 0.8241, 0.1378, 0.7353], ["Al", 0.7183, 0.099, 0.3334], ["O", 0.0179, 0.4779, 0.6362], ["O", 0.1869, 0.8395, 0.0639], ["O", 0.9532, 0.9543, 0.577], ["O", 0.0964, 0.6483, 0.1574], ["O", 0.6506, 0.0237, 0.2326], ["Ba", 0.2181, 0.0142, 0.8286], ["Ba", 0.8795, 0.6766, 0.6421], ["Ba", 0.6986, 0.7404, 0.9322], ["O", 0.6251, 0.4453, 0.4936], ["O", 0.4701, 0.7155, 0.6763], ["O", 0.3556, 0.148, 0.7886], ["O", 0.5388, 0.9283, 0.6348], ["O", 0.9348, 0.331, 0.927], ["Al", 0.0565, 0.9058, 0.6581], ["Ba", 0.1026, 0.7482, 0.8642], ["Ba", 0.9103, 0.9258, 0.3901], ["Ba", 0.2542, 0.1932, 0.5961], ["O", 0.0916, 0.1839, 0.7639], ["O", 0.985, 0.3964, 0.1527], ["O", 0.3919, 0.5995, 0.8515], ["Ba", 0.6532, 0.7993, 0.2849], ["O", 0.2849, 0.7076, 0.4594], ["O", 0.5659, 0.336, 0.994], ["O", 0.5848, 0.4193, 0.1968], ["O", 0.0232, 0.0098, 0.2131], ["O", 0.1689, 0.9883, 0.6301], ["Ba", 0.5973, 0.6354, 0.524], ["Al", 0.9093, 0.3195, 0.064], ["Al", 0.689, 0.9857, 0.1014], ["Ba", 0.2354, 0.9905, 0.2141], ["O", 0.0769, 0.7664, 0.6444], ["O", 0.6376, 0.8557, 0.0886], ["O", 0.2917, 0.73, 0.2351], ["O", 0.1863, 0.2508, 0.4021], ["O", 0.6128, 0.3011, 0.7584], ["O", 0.7471, 0.6078, 0.2992], ["Al", 0.6457, 0.4227, 0.071], ["Al", 0.2243, 0.3859, 0.4147], ["O", 0.8491, 0.121, 0.29], ["Al", 0.5624, 0.8183, 0.7161], ["Ba", 0.8876, 0.5786, 0.1471], ["Ba", 0.5586, 0.4794, 0.8222], ["Ba", 0.1771, 0.4515, 0.1389], ["Ba", 0.4549, 0.9255, 0.0147], ["Ba", 0.5375, 0.1976, 0.1657], ["O", 0.6332, 0.2075, 0.3507], ["O", 0.4399, 0.1618, 0.5357]]}, "structure_after_r2scan": {"lattice_angstrom": [[12.501, -0.238, -0.16], [-0.238, 12.889, 0.366], [-0.16, 0.366, 12.374]], "sites_fractional": [["Al", 0.8411, 0.6633, 0.3688], ["Al", 0.4022, 0.73, 0.7956], ["Al", 0.2132, 0.7117, 0.1065], ["Ba", 0.9785, 0.8322, 0.0992], ["Ba", 0.9799, 0.2051, 0.618], ["O", 0.9572, 0.1968, 0.1098], ["O", 0.1679, 0.5711, 0.8275], ["Al", 0.2776, 0.5523, 0.9181], ["O", 0.7573, 0.335, 0.0998], ["O", 0.2671, 0.4183, 0.9579], ["O", 0.4822, 0.6941, 0.3408], ["O", 0.9304, 0.7439, 0.2885], ["O", 0.5118, 0.8101, 0.8414], ["Al", 0.9354, 0.0735, 0.1732], ["Ba", 0.7171, 0.2317, 0.9006], ["O", 0.0209, 0.9466, 0.8012], ["O", 0.7003, 0.7906, 0.7192], ["O", 0.9102, 0.353, 0.4727], ["Ba", 0.0865, 0.3861, 0.8218], ["O", 0.2849, 0.7968, 0.7787], ["Ba", 0.0092, 0.263, 0.3284], ["O", 0.3165, 0.4082, 0.5556], ["Al", 0.971, 0.4669, 0.525], ["O", 0.1107, 0.4833, 0.4982], ["Ba", 0.7357, 0.3674, 0.6185], ["O", 0.2845, 0.6169, 0.0423], ["Ba", 0.9626, 0.1074, 0.8943], ["Ba", 0.839, 0.5093, 0.8533], ["O", 0.7725, 0.7404, 0.455], ["O", 0.7366, 0.9877, 0.4391], ["Ba", 0.7767, 0.9753, 0.647], ["O", 0.3786, 0.0867, 0.0969], ["O", 0.2551, 0.4385, 0.3243], ["Ba", 0.3605, 0.2382, 0.9514], ["O", 0.6414, 0.0695, 0.0011], ["Ba", 0.5261, 0.0202, 0.4353], ["Ba", 0.4328, 0.5533, 0.213], ["Ba", 0.4543, 0.3277, 0.4324], ["O", 0.8554, 0.0017, 0.0806], ["O", 0.6988, 0.5363, 0.7065], ["Ba", 0.5385, 0.1187, 0.709], ["O", 0.3812, 0.8953, 0.3588], ["O", 0.9165, 0.5772, 0.4538], ["Ba", 0.3178, 0.8749, 0.5779], ["Ba", 0.1115, 0.6464, 0.3564], ["Al", 0.3612, 0.7597, 0.3505], ["Ba", 0.2662, 0.5818, 0.6286], ["O", 0.8947, 0.6815, 0.9392], ["Ba", 0.7359, 0.3982, 0.3239], ["O", 0.6751, 0.5211, 0.9897], ["O", 0.8212, 0.1508, 0.7427], ["Al", 0.7423, 0.0821, 0.3316], ["O", 0.9452, 0.4661, 0.6651], ["O", 0.1825, 0.8318, 0.0381], ["O", 0.9641, 0.0207, 0.5752], ["O", 0.0927, 0.6422, 0.143], ["O", 0.6774, 0.0171, 0.2214], ["Ba", 0.2235, 0.9756, 0.8536], ["Ba", 0.8577, 0.6832, 0.634], ["Ba", 0.692, 0.7276, 0.929], ["O", 0.6098, 0.4394, 0.4722], ["O", 0.4648, 0.7216, 0.6645], ["O", 0.3895, 0.0907, 0.8313], ["O", 0.5461, 0.9334, 0.6278], ["O", 0.9183, 0.3423, 0.9403], ["Al", 0.0482, 0.9419, 0.6598], ["Ba", 0.0781, 0.7408, 0.8407], ["Ba", 0.9325, 0.9155, 0.4085], ["Ba", 0.2609, 0.1834, 0.6295], ["O", 0.1226, 0.2004, 0.7925], ["O", 0.9646, 0.4026, 0.1696], ["O", 0.3888, 0.5997, 0.8429], ["Ba", 0.6509, 0.806, 0.285], ["O", 0.2803, 0.7133, 0.4603], ["O", 0.5542, 0.3244, 0.9894], ["O", 0.5678, 0.412, 0.1914], ["O", 0.0445, 0.9955, 0.2073], ["O", 0.1815, 0.992, 0.6457], ["Ba", 0.5916, 0.6215, 0.524], ["Al", 0.8981, 0.3182, 0.0799], ["Al", 0.7149, 0.9855, 0.0895], ["Ba", 0.2513, 0.9638, 0.2011], ["O", 0.0206, 0.812, 0.6246], ["O", 0.6681, 0.8565, 0.0761], ["O", 0.2839, 0.7379, 0.229], ["O", 0.1556, 0.2698, 0.4689], ["O", 0.5982, 0.2995, 0.7482], ["O", 0.7494, 0.6068, 0.279], ["Al", 0.636, 0.4078, 0.0683], ["Al", 0.2105, 0.398, 0.4578], ["O", 0.8782, 0.0993, 0.2982], ["Al", 0.5655, 0.8183, 0.7048], ["Ba", 0.8802, 0.5797, 0.1279], ["Ba", 0.539, 0.4651, 0.8179], ["Ba", 0.1623, 0.4517, 0.1348], ["Ba", 0.4778, 0.9539, 0.9814], ["Ba", 0.5603, 0.1845, 0.1609], ["O", 0.6614, 0.1882, 0.3485], ["O", 0.4368, 0.1535, 0.5351]]}, "run_times": ["r²SCAN and HSE06 on the channel's crystal in our DFT code (8 atoms): 8 s on 16 vCPUs (Intel Xeon).", "melt and quench of the insulator on the channel with PET-MAD, 10 runs (266 atoms): 918 to 1,415 s each on 16 vCPUs (AMD EPYC).", "r²SCAN relaxation of the stack in our DFT code, 10 runs (362 atoms): 272 to 415 s each on 16 vCPUs (AMD EPYC).", "melt, quench and vibrations of the glass with PET-MAD, on its energy's gradient, 6 runs (99 atoms): 2,522 to 2,604 s each on 4 vCPUs (AMD EPYC).", "r²SCAN relaxation of the glass in our DFT code, 6 runs (99 atoms): 141 to 354 s each on 16 vCPUs (AMD EPYC, Intel Xeon).", "levels of the glass in our DFT code, once with HSE06 and twice with dielectric-dependent PBE0, 6 runs (99 atoms): 276 to 429 s each on 16 vCPUs (AMD EPYC, Intel Xeon)."]}